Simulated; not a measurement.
{"material": "amorphous SiO₂/largely crystalline HfO₂ with an oxide layer of 50% Be and 50% C, at 3.6×10¹⁴ cations/cm²", "family": "thinner and thicker dipole layers between amorphous silica and largely crystalline hafnia", "design": {"dopant": "Be", "codopant": "C", "share": 50, "cations": 4}, "added_cations_1e14_per_cm2": {"Be": 1.81, "C": 1.81}, "method": "Learned potentials made this structure. NEP89 quenched the two films, and PET-MAD relaxed them, and then, with every mass set to 25 u, melted the middle of the stack at 5000 K, held it at 3200 K for 4.5 ps, cooled it to 1400 K in 9 ps and then to 100 K, and relaxed it. r²SCAN at 500 eV (PAW, Γ point, dipole correction) then relaxed it for up to 12 steps, towards 0.12 eV/Å. Atoms tagged 0 stayed where the potentials put them, and those tagged 2 moved as one body. The undoped stacks' and crystalline oxides' values were calculated beforehand in the DFT code, with the same PAW files. A threshold shift is the vacuum step of a blank, which is the same stack with a layer of HfO₂, less this stack's. In trials with C alone, at eight cations a cell, no chain of bonds joined the silica to the hafnia in 12 of 16 cells. The shift of such a cell is that of two separate faces with the oxide between them, and not of a bonded gate stack. About half of the carbon was free CO₂. The blank's layer has as many cations as this one. What HSE06 adds to the blank is taken from a blank with eight. No cell was tested for whether bonds still join the silica to the hafnia.", "check_against_measurements": "At this dose the method failed its check. With La, Al and Y, mean shifts from the blank were 0.165 V off, where predicting no shift gives 0.166, though the three came out in the measured order. From the stack with no layer, which wasn't the check's zero, they were 0.05 V off. The measured values were interpolated or scaled from other doses, and the other elements and quantities are unchecked at this one. No measured shift was compared for Be. No measured shift was compared for C.", "limits": "There is no silicon channel, gate metal or fixed charge, and the layer was put at the interface by hand. The potentials have no explicit long-range electrostatics. PET-MAD's energies favour large dipoles more than r²SCAN's do, so it probably exaggerates differences between layers. The slab's free faces can set its gap. The melt's height is fixed by an assumed volume for each oxide, which the added thickness mostly repeats.", "note": "This is one small glass. Its step scatters from glass to glass by 0.6 to 1.2 V, depending on the layer, so only the mean of many is a prediction. A state's shares are as the DFT code divides it among the atoms, and another division would give other shares.", "zero_of_the_shifts": "The blank only adds HfO₂ to HfO₂, which should shift nothing, yet its vacuum step lies 0.21 ± 0.05 V from that of the stack with no layer, for an unknown cause. So the zero of these shifts is unsure by about that much, and those from the blank were mostly more negative than the measured ones. This layer's mean shift is negative from the blank and positive from the stack with no layer, so the calculation doesn't show which way it moves a threshold.", "threshold_shift_of_all_cells_V": {"mean": -0.078, "standard_error": 0.097, "cells": 120, "mean_from_the_stack_with_no_layer": 0.145}, "r2SCAN": {"vacuum_step_hafnia_less_silica_eV": -1.203, "slab_gap_eV": 4.144, "highest_filled_state_shares": {"O": 0.95, "Si": 0.0, "Hf": 0.05, "Be": 0.0, "C": 0.0}, "lowest_empty_state_shares": {"O": 0.4, "Si": 0.0, "Hf": 0.59, "Be": 0.0, "C": 0.0}, "threshold_shift_V": 0.283, "largest_force_left_eV_per_angstrom": 0.091, "dopants": {"Be": {"effective_coordination_number": 2.92, "oxygen_bond_angstrom": 1.542, "share_of_its_oxygens_on_Si": 0.0, "share_of_its_oxygens_on_Hf": 1.0}, "C": {"effective_coordination_number": 2.48, "oxygen_bond_angstrom": 1.222, "share_of_its_oxygens_on_Si": 0.0, "share_of_its_oxygens_on_Hf": 0.8}}, "Si_O_Si_bridges": 46, "oxygens_on_one_Si": 4, "O_O_bonds": 0}, "structure_from_the_learned_potentials": {"cell_angstrom": [10.5, 10.5, 28.0], "elements": "O Si O Si O O O O O O Si O Si O O O O Si O Si O O O Si O O Si O O O O Si Si Si O O Si O Si O O O O O O O Si Si Si O Si O Si Si O Si O O O O Si O Si Si O O O O O O Si O O Hf O O Hf Hf Hf Hf O Hf O O Hf O Hf Hf Hf Hf O Hf O O O Hf O O Hf Hf O O O O O O O O O O O Hf Hf O O O O O Hf O Hf Hf O Hf Hf O O O Hf O O O O O O O Hf O O O O O O O Be C O C O O O O O Be", "tags": "0111001110100100101001000110011000001110001100011101000001111011111110112112122221121222211112211221122221221212112122212112111222211211111212111111111111", "positions_angstrom": [[3.092, 1.121, 7.717], [9.668, 8.852, 11.479], [5.337, 5.87, 9.917], [6.742, 8.968, 11.241], [2.183, 6.984, 5.926], [3.866, 6.94, 7.966], [1.583, 2.349, 9.571], [9.932, 8.313, 9.95], [2.08, 1.345, 11.967], [9.058, 6.115, 8.635], [2.801, 0.082, 11.264], [5.565, 9.463, 7.559], [1.804, 0.98, 8.682], [0.256, 5.923, 10.585], [3.583, 2.873, 5.903], [0.832, 9.074, 6.564], [8.714, 1.43, 10.299], [8.568, 6.41, 7.125], [2.022, 10.295, 9.824], [7.041, 9.083, 8.12], [3.903, 4.361, 8.2], [0.016, 7.856, 12.445], [1.005, 6.893, 8.238], [4.42, 4.039, 6.686], [9.868, 6.897, 6.235], [5.528, 7.967, 11.621], [5.609, 1.292, 11.202], [9.535, 0.22, 5.556], [8.294, 2.97, 8.186], [10.451, 2.605, 11.739], [4.216, 0.656, 10.704], [8.001, 0.454, 6.089], [0.483, 0.132, 6.291], [3.167, 1.306, 6.112], [6.786, 10.088, 5.351], [8.024, 4.979, 6.502], [2.807, 5.35, 11.735], [6.946, 5.899, 12.007], [8.017, 4.714, 12.245], [7.524, 7.674, 7.367], [7.779, 2.079, 5.91], [0.487, 0.898, 7.738], [7.011, 8.839, 9.668], [9.432, 5.4, 12.701], [7.997, 10.326, 7.618], [5.934, 3.531, 6.892], [3.774, 6.914, 6.322], [7.838, 2.679, 9.764], [1.46, 2.586, 11.165], [2.817, 9.565, 12.527], [7.532, 3.424, 6.834], [4.264, 5.719, 12.319], [3.947, 5.738, 9.073], [5.308, 9.598, 5.962], [4.627, 8.132, 5.61], [0.841, 7.464, 6.714], [4.285, 0.281, 5.544], [6.283, 2.17, 9.987], [6.469, 10.484, 11.619], [10.14, 10.366, 11.72], [9.405, 1.334, 11.771], [4.343, 5.45, 5.858], [10.318, 6.844, 9.34], [5.52, 6.347, 11.467], [8.091, 3.919, 10.811], [1.632, 5.958, 12.8], [2.379, 3.821, 11.639], [2.8, 5.911, 10.21], [7.567, 3.934, 13.552], [1.712, 0.873, 5.479], [0.125, 6.281, 12.145], [5.521, 2.112, 12.585], [3.786, 3.088, 20.642], [3.536, 6.659, 18.532], [7.583, 8.487, 18.952], [8.986, 8.335, 22.597], [2.641, 9.877, 14.535], [10.283, 3.084, 22.225], [2.372, 8.336, 21.124], [5.035, 3.084, 22.226], [6.506, 10.084, 20.835], [6.865, 2.181, 14.027], [0.258, 1.608, 17.087], [9.035, 6.583, 20.639], [3.804, 10.058, 18.48], [8.986, 1.337, 22.597], [10.283, 6.583, 22.225], [10.284, 10.083, 22.226], [7.62, 1.334, 21.121], [1.645, 6.134, 15.121], [0.866, 0.583, 15.174], [1.47, 2.944, 18.189], [2.622, 3.203, 16.685], [9.035, 10.083, 20.639], [3.737, 8.337, 22.6], [4.328, 4.156, 16.376], [0.045, 4.24, 18.307], [3.736, 4.841, 22.601], [2.37, 4.837, 21.125], [9.043, 4.871, 17.176], [10.33, 8.525, 18.633], [0.927, 4.834, 22.647], [3.736, 1.337, 22.599], [8.986, 4.836, 22.598], [1.258, 6.586, 20.836], [1.624, 8.184, 15.087], [9.036, 3.084, 20.638], [6.18, 8.333, 22.645], [7.946, 6.573, 16.782], [6.508, 3.084, 20.836], [2.534, 9.922, 16.906], [5.034, 10.083, 22.226], [8.902, 9.856, 18.586], [10.083, 10.056, 16.673], [6.179, 1.334, 22.648], [2.451, 8.404, 18.985], [1.257, 3.084, 20.838], [1.258, 10.086, 20.837], [7.621, 4.834, 21.121], [4.905, 8.157, 18.423], [2.37, 1.335, 21.125], [6.74, 6.737, 18.227], [8.143, 8.585, 11.938], [7.62, 8.335, 21.122], [1.202, 8.49, 17.273], [10.452, 5.484, 15.769], [5.139, 3.13, 18.153], [3.786, 10.085, 20.641], [5.034, 6.583, 22.225], [6.506, 6.584, 20.834], [3.786, 6.587, 20.641], [7.619, 5.095, 18.908], [5.222, 0.394, 17.421], [0.928, 8.334, 22.649], [7.782, 1.097, 18.776], [2.565, 1.323, 19.023], [6.673, 2.045, 17.328], [5.629, 3.025, 15.52], [2.936, 4.581, 18.982], [0.928, 1.333, 22.649], [4.484, 9.895, 14.976], [6.179, 4.833, 22.647], [2.09, 6.659, 17.116], [8.099, 3.252, 16.652], [5.508, 0.032, 15.901], [2.167, 2.536, 14.371], [1.32, 3.306, 14.248], [0.257, 0.622, 16.28], [6.858, 0.798, 15.63], [3.374, 5.253, 15.039], [5.021, 5.773, 17.477], [8.45, 1.415, 13.043], [3.047, 1.765, 14.404], [4.13, 3.495, 19.199]]}, "structure_after_r2SCAN": {"cell_angstrom": [10.5, 10.5, 28.0], "elements": "O Si O Si O O O O O O Si O Si O O O O Si O Si O O O Si O O Si O O O O Si Si Si O O Si O Si O O O O O O O Si Si Si O Si O Si Si O Si O O O O Si O Si Si O O O O O O Si O O Hf O O Hf Hf Hf Hf O Hf O O Hf O Hf Hf Hf Hf O Hf O O O Hf O O Hf Hf O O O O O O O O O O O Hf Hf O O O O O Hf O Hf Hf O Hf Hf O O O Hf O O O O O O O Hf O O O O O O O Be C O C O O O O O Be", "tags": "0111001110100100101001000110011000001110001100011101000001111011111110112112122221121222211112211221122221221212112122212112111222211211111212111111111111", "positions_angstrom": [[3.092, 1.121, 7.717], [9.815, 8.77, 11.493], [5.345, 5.872, 9.903], [6.873, 8.928, 11.275], [2.183, 6.984, 5.926], [3.866, 6.94, 7.966], [1.666, 2.337, 9.565], [10.009, 8.259, 9.955], [2.36, 1.225, 11.874], [9.058, 6.115, 8.635], [2.934, -0.093, 11.134], [5.565, 9.463, 7.559], [1.804, 0.98, 8.682], [0.258, 5.825, 10.561], [3.583, 2.873, 5.903], [0.832, 9.074, 6.564], [8.949, 1.38, 10.226], [8.568, 6.41, 7.125], [2.055, 10.24, 9.744], [7.041, 9.083, 8.12], [3.903, 4.361, 8.2], [0.13, 7.724, 12.435], [1.005, 6.893, 8.238], [4.42, 4.039, 6.686], [9.868, 6.897, 6.235], [5.676, 7.914, 11.643], [5.693, 1.145, 11.112], [9.535, 0.22, 5.556], [8.294, 2.97, 8.186], [10.693, 2.508, 11.76], [4.386, 0.382, 10.559], [8.001, 0.454, 6.089], [0.483, 0.132, 6.291], [3.167, 1.306, 6.112], [6.786, 10.088, 5.351], [8.024, 4.979, 6.502], [2.905, 5.265, 11.704], [6.995, 5.762, 11.966], [8.055, 4.577, 12.243], [7.524, 7.674, 7.367], [7.779, 2.079, 5.91], [0.487, 0.898, 7.738], [7.054, 8.904, 9.68], [9.465, 5.282, 12.696], [7.997, 10.326, 7.618], [5.934, 3.531, 6.892], [3.774, 6.914, 6.322], [7.954, 2.565, 9.743], [1.689, 2.494, 11.17], [2.913, 9.329, 12.338], [7.532, 3.424, 6.834], [4.313, 5.748, 12.306], [3.947, 5.738, 9.073], [5.308, 9.598, 5.962], [4.627, 8.132, 5.61], [0.841, 7.464, 6.714], [4.285, 0.281, 5.544], [6.44, 1.946, 9.898], [6.593, 10.431, 11.743], [10.346, 10.271, 11.685], [9.64, 1.252, 11.698], [4.343, 5.45, 5.858], [10.338, 6.79, 9.343], [5.597, 6.308, 11.456], [8.161, 3.782, 10.812], [1.672, 5.734, 12.746], [2.658, 3.701, 11.596], [2.802, 5.875, 10.207], [7.594, 3.748, 13.51], [1.712, 0.873, 5.479], [0.165, 6.144, 12.133], [5.551, 2.066, 12.419], [4.21, 2.602, 20.436], [3.908, 6.199, 18.344], [7.971, 7.988, 18.749], [9.411, 7.848, 22.391], [2.913, 9.419, 14.382], [10.708, 2.597, 22.019], [2.796, 7.85, 20.918], [5.46, 2.598, 22.02], [6.931, 9.598, 20.628], [6.985, 1.901, 13.802], [0.572, 1.053, 16.991], [9.46, 6.097, 20.433], [4.161, 9.588, 18.26], [9.41, 0.85, 22.39], [10.707, 6.097, 22.018], [10.709, 9.597, 22.02], [8.045, 0.848, 20.915], [1.944, 5.662, 14.99], [1.127, 0.124, 15.008], [1.773, 2.431, 18.043], [2.906, 2.69, 16.543], [9.46, 9.596, 20.433], [4.162, 7.851, 22.394], [4.583, 3.701, 16.246], [0.376, 3.748, 18.076], [4.161, 4.354, 22.395], [2.795, 4.351, 20.919], [9.352, 4.36, 16.964], [10.7, 8.066, 18.469], [1.352, 4.348, 22.441], [4.161, 0.851, 22.393], [9.411, 4.349, 22.391], [1.682, 6.1, 20.63], [1.922, 7.717, 14.94], [9.461, 2.598, 20.432], [6.604, 7.847, 22.439], [8.258, 6.073, 16.545], [6.933, 2.597, 20.63], [2.849, 9.47, 16.711], [5.459, 9.597, 22.02], [9.255, 9.384, 18.38], [10.35, 9.546, 16.464], [6.603, 0.847, 22.441], [2.826, 7.942, 18.786], [1.682, 2.598, 20.631], [1.682, 9.6, 20.631], [8.046, 4.348, 20.915], [5.265, 7.689, 18.201], [2.794, 0.849, 20.919], [7.101, 6.256, 18.013], [8.282, 8.537, 11.936], [8.045, 7.848, 20.916], [1.55, 8.01, 17.104], [10.752, 5.011, 15.58], [5.497, 2.622, 17.966], [4.21, 9.599, 20.435], [5.458, 6.097, 22.019], [6.931, 6.097, 20.628], [4.211, 6.101, 20.435], [8.008, 4.623, 18.695], [5.575, -0.133, 17.165], [1.353, 7.848, 22.443], [8.122, 0.609, 18.546], [2.969, 0.834, 18.83], [6.987, 1.538, 17.08], [5.879, 2.607, 15.385], [3.321, 4.096, 18.769], [1.353, 0.847, 22.443], [4.764, 9.368, 14.754], [6.603, 4.347, 22.441], [2.441, 6.18, 16.953], [8.424, 2.739, 16.422], [5.81, -0.45, 15.622], [2.484, 2.024, 14.261], [1.644, 2.799, 14.133], [0.535, 0.119, 16.119], [7.076, 0.401, 15.295], [3.638, 4.726, 14.85], [5.372, 5.296, 17.296], [8.673, 1.317, 12.944], [3.362, 1.244, 14.32], [4.49, 2.995, 18.991]]}, "run_times": ["melt and quench of 2 cells with the learned potential PET-MAD, 64 runs (154 atoms): 2,190 to 4,213 s each on 4 vCPUs (AMD EPYC, Intel Xeon).", "r²SCAN relaxation, 121 runs (154 atoms): 111 to 4,008 s each on 16 vCPUs (AMD EPYC, Intel Xeon).", "HSE06 single point, 4 runs (154 atoms): 328 to 388 s each on 16 vCPUs (AMD EPYC)."]}